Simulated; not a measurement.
{"formula": "Ti2CuZn6", "space_group": "Cmmm", "property": "electric field gradients and quadrupole couplings", "method": {"name": "r²SCAN", "program": "dft", "known_error": "In our tests on 74 crystals, none a known magnet or with a U, 83 quadrupole couplings lay typically 10% from the measured ones, but small ones can be far off, and in four salts with nearly degenerate d orbitals Fe's Mössbauer splittings were mostly 1.6 to 3 times too large."}, "notes": ["The gradients are for atoms at rest. Vzz is the tensor's principal value of largest size. A coupling is the size of eQVzz/h, for the isotope's tabulated quadrupole moment Q (Stone, IAEA, INDC(NDS)-0833, 2021). A site's number counts its element's sites in the structure's order.", "The gradients are those of the magnetic state, whose order, uneven filling of the orbitals or slight distortion can give a site a gradient or an asymmetry that the structure's symmetry forbids. Where it makes a site's atoms differ, the largest is given. An NQR line leaves out the hyperfine field of that order, which would split it."], "caution": "Some of these results are doubtful; see the notes after them.", "values": {"sites": {"Ti": {"Vzz_1e21_V_per_m2": -3.12, "asymmetry": 0.87, "isotope": "49Ti", "quadrupole_coupling_size_MHz": 18.6, "highest_NQR_line_MHz": 3.66}, "Cu": {"Vzz_1e21_V_per_m2": -0.74, "asymmetry": 0.54, "Vzz_axis": "along a", "isotope": "63Cu", "quadrupole_coupling_size_MHz": 3.92, "highest_NQR_line_MHz": 2.05}, "Zn1": {"Vzz_1e21_V_per_m2": 5.36, "asymmetry": 0.05, "isotope": "67Zn", "quadrupole_coupling_size_MHz": 15.8, "highest_NQR_line_MHz": 4.74}, "Zn2": {"Vzz_1e21_V_per_m2": 4.1, "asymmetry": 0.11, "isotope": "67Zn", "quadrupole_coupling_size_MHz": 12.1, "highest_NQR_line_MHz": 3.62}}}, "structure": {"cell": {"a": 6.321, "b": 10.399, "c": 3.997}, "sites": [["Ti", "4i", 0, 0.2849, 0], ["Cu", "2c", 0.5, 0, 0.5], ["Zn", "4g", 0.2294, 0, 0], ["Zn", "8q", 0.1952, 0.1401, 0.5]], "relaxed_in": "r²SCAN", "starting_structure": "a calculated one from the Alexandria database"}, "ground_state": {"method": "r²SCAN", "program": "dft", "energy_above_hull_meV_per_atom": 99, "magnetic_order": "antiferromagnetic", "kind_of_order_is_decided_in_this_method": false}, "notes_on_the_results": {"notes": ["By Löwdin's projections, Cu's d orbitals hold 9.78 electrons, and dxy + dx²−y² − (dxz + dyz)/2 − dz² is +0.01, with z along the axis of Vzz. These counts move charge from anions to cations, so they compare only between sites with like neighbours, and to about 0.03 electron. A positive imbalance makes Vzz more positive, but uneven p orbitals, which aren't counted, often outweigh it.", "At Ti, Zn1 and Zn2, a coarser mesh of k-points may change the gradient by up to a quarter, or by 0.04 × 10²¹ V/m² where it is small.", "Where the asymmetry is near 1, Vzz's sign and axis say little.", "The remaining notes are on the crystal's structure and ground state.", "The magnetic order is undecided, since the lowest states are too close to rank with confidence. Only some starts reach its moments, and DFT often gives such a metal moments that the real one lacks, so this one's may not be real."]}, "run_times": {"this_property": ["r²SCAN single point with electric field gradients, 2 runs (18 atoms, spin-polarised): 49 s (720 k-points) and 55 s (384 k-points) on 16 vCPUs.", "r²SCAN single point (18 atoms, 384 k-points, spin-polarised): 72 s on 16 vCPUs (Intel Xeon).", "Together these used 47 vCPU-minutes."]}}